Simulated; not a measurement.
{"formula": "Ca2P2O7", "space_group": "P2_1/c", "property": "large polarons", "method": {"name": "r²SCAN, by Fröhlich's model and Feynman's solution of it, from the band masses, the Born charges and the vibrations at Γ", "program": "dft", "known_error": "In our tests on six simple semiconductors and halides, the electrons' coupling lay within 20% of the value that follows from measurements in five (listed by Devreese, arXiv:cond-mat/0004497) and was half of it in CuCl (whose measured phonon we took from memory), and holes, edges of d or f bands and compounds of Pb, Bi or Po weren't tested."}, "notes": ["Masses are in electron masses, at the polar phonons' energy from each band edge, and α is the Fröhlich coupling. The model leaves out short-range forces, which can trap a carrier whatever its α.", "Here k is in the reciprocal vectors of the cell that is given.", "The remaining notes are on the crystal's structure and ground state.", "A real form can lie above another if it is made at high pressure or temperature. DFT can also misrank two forms, as r²SCAN puts rutile above anatase, and hcp Co above bcc.", "The gap in r²SCAN is typically 20 to 30% too narrow, by our tests."], "caution": "Some of these results are doubtful; see the notes after them.", "values": {"electron_frohlich_coupling": 3.1, "electron_polaron_binding_meV": 182, "electron_polaron_mass_m_e": 1.0, "hole_frohlich_coupling": 15.9, "hole_polaron_binding_meV": null, "hole_polaron_mass_m_e": null, "mean_longitudinal_polar_phonon_meV": 56}, "structure": {"cell": {"a": 5.332, "b": 8.487, "c": 13.751, "beta": 112.95}, "sites": [["Ca", "4e", 0.0204, 0.1859, 0.2643], ["Ca", "4e", 0.3514, 0.1123, 0.5904], ["P", "4e", 0.2996, 0.7353, 0.027], ["P", "4e", 0.4062, 0.5119, 0.6807], ["O", "4e", 0.0746, 0.6579, 0.0522], ["O", "4e", 0.2471, 0.7411, 0.911], ["O", "4e", 0.2503, 0.5994, 0.7358], ["O", "4e", 0.2874, 0.0313, 0.7571], ["O", "4e", 0.3104, 0.1567, 0.163], ["O", "4e", 0.3336, 0.5855, 0.5653], ["O", "4e", 0.432, 0.1456, 0.4153]], "relaxed_in": "r²SCAN", "starting_structure": "a calculated one from the Materials Project"}, "ground_state": {"method": "r²SCAN", "program": "dft", "energy_above_hull_meV_per_atom": 6, "magnetic_order": "none"}, "notes_on_the_results": {"notes": ["ε∞ is 2.62 and ε₀ is 8.32, and 1/ε∞ − 1/ε₀, as a mean over directions, is 0.260. The longitudinal polar modes that screen most lie between 21 and 149 meV. One mean stands for them only roughly.", "Electrons, at Γ: the conductivity mass is 0.52, and α uses ⟨√m⟩² = 0.52. Summed over the polar modes, α is 3.10, and with a mean phonon of 56 meV the length √(ħ/2mω) is 11.4 Å. The polaron is bound by 182 meV, and its mass is 1.0.", "Holes, at a point near k = (0.13, 0.04, −0.36): the conductivity mass is 8.6, and α uses ⟨√m⟩² = 14, over 2 bands. Summed over the polar modes, α is 15.91, and with a mean phonon of 57 meV the length √(ħ/2mω) is 2.2 Å. The polaron is bound by 1680 meV, and its mass is 17000. With the band's anisotropy, the coupling is taken to add to the polaron's mass as α = 18.53 would in a round band. The bands' mixing, which is left out, would make the polaron heavier. By direction and band, the masses run from about 4.5 to 170 or more, so one mass stands for them only roughly. The polaron's binding and mass count as no value, since so strongly coupled a carrier may well trap itself and hop, which a large polaron's model doesn't describe.", "The remaining notes are on the crystal's structure and ground state.", "The crystal lies 6 meV per atom above another structure of this formula, in space group P4_1."]}, "run_times": {"this_property": ["r²SCAN DFPT Γ-point phonons, permittivity and Born charges with their ground state (44 atoms, 24 k-points, further k-points of its own for the field's response): 2.7 min on 16 vCPUs (AMD EPYC).", "r²SCAN single point with band energies, 3 runs (44 atoms, 24 k-points): from 12 s (bands at 1 k-point) to 95 s (bands at 393 k-points) on 16 vCPUs (AMD EPYC), summing to 2.5 min.", "Together these used 83 vCPU-minutes."]}}